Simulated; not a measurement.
{"formula": "GeS", "space_group": "Pnma", "property": "point defect", "of": {"defect": "interstitial Ge"}, "method": {"name": "r²SCAN+rVV10 supercell at one k-point, searched from several starting structures in PBEsol, corrected for its size, and set against HSE06's band edges", "program": "VASP 6.6.1, with our DFT code for the band edges and the permittivity, and pydefect 0.10.1 for the correction", "known_error": "This sort of defect wasn't checked systematically, but donors' levels deeper than 0.1 eV were 0.4 eV from measured ones on average, and anion vacancies' 0.6 eV; formation energies were 0.5 eV off for Schottky and Frenkel pairs, nearly all in halides, and a like calculation of neutral oxygen vacancies was 0.8 eV off."}, "notes": ["Charges from +4 to 0 were calculated, in a supercell of 48 atoms whose images lie 9.6 Å apart. There, at one mean-value k-point, away from Γ, VASP relaxed 23 defect structures with PBEsol, and then, with r²SCAN+rVV10, the best at each charge that the defect held. A relaxation stops, often at its first step in the second functional, once it is predicted to gain under 4 meV more in the first or 8 meV in the second, and that gain is counted. One that runs out of steps may have up to 50 meV left. The size correction (after Kumagai and Oba) uses a static permittivity of 16 to 20 by axis.", "The remaining notes are on the crystal's structure and ground state.", "The gap in r²SCAN+rVV10 is typically 20 to 30% too narrow, by our tests."], "caution": "Some of these results are doubtful; see the notes after them.", "values": {"host_band_gap_eV": 1.69, "stable_charges": [2, 0], "further_charges_may_be_stable": true, "transition_levels": [{"charges": "+2/0", "above_valence_band_eV": 0.68, "below_conduction_band_eV": 1.01}], "formation_energy_with_fermi_level_at_valence_band_top_eV": {"+4": 1.21, "+3": 1.53, "+2": 1.2, "+1": 1.94, "0": 2.57}, "formation_energy_with_fermi_level_in_mid_gap_eV": 2.57, "growth_for_these_energies": {"favours_the_defect": "most", "chemical_potentials_from_elements_at_0_K_eV": {"Ge": 0.0}, "in_equilibrium_with": ["the phases into which the crystal would decompose, in its place", "elemental Ge"]}}, "structure": {"cell": {"a": 10.573, "b": 3.605, "c": 4.424}, "sites": [["Ge", "4c", 0.1244, 0.25, 0.1302], ["S", "4c", 0.3476, 0.25, 0.9902]], "relaxed_in": "r²SCAN+rVV10", "starting_structure": "a measured one from the Crystallography Open Database"}, "ground_state": {"method": "r²SCAN+rVV10", "program": "our DFT code", "energy_above_hull_meV_per_atom": 20, "magnetic_order": "none"}, "notes_on_the_results": {"notes": ["Aligned by the mean electrostatic potential, HSE06's valence-band top lies 0.20 eV below r²SCAN+rVV10's, and its conduction-band bottom 0.21 eV above r²SCAN+rVV10's, whose gap is 1.28 eV with the supercell's settings. Unless it is said below, a deep level stays put while those edges move, so its depth changes by that edge's shift.", "The level (+2/0) takes more than one electron at once, but there the charge +1 lies 0.05 eV higher, so near that a negative U isn't shown.", "At a charge of +2, it has 3 S at 2.29 to 2.54 Å, and 3 Ge atoms have moved 1.0 Å away from it. At a charge of 0, it has 2 S at 2.50 to 2.62 Å and 3 Ge at 2.53 to 2.85 Å, and one Ge atom has moved 1.1 Å away from it.", "At a charge of +4 it or the atoms near it can rearrange, but the best such structure that was found misses being stable by 0.00 eV where it comes nearest: it has 4 S at 2.22 to 2.27 Å, and 2 Ge atoms have moved 1.1 to 1.3 Å away from it.", "These energies put the crystal 20 meV per atom above its competing phases of other formulas, which is within the functional's error, so it is taken as level with them, which narrows the chemical potentials' range or fixes them.", "At a charge of +2 the defect can capture an electron from the conduction-band bottom, which frees 0.96 eV. Its luminescence isn't settled, since with the atoms held the charge of +1 didn't stay on the defect, so these numbers are only for information. The atoms then rearrange, by 35.8 amu^½ Å in mass-weighted distance, and give 0.64 eV to phonons, so the emission peaks at 0.32 eV. An atom moves by 1.5 Å or more, so that distance is too long if a like site lies nearer. By the forces that set off that motion, the phonons' mean energy is 10 meV, and so the Huang–Rhys factor is 65. That makes the band 0.19 eV wide at half its height in the cold, and 0.43 eV at 300 K. The two states' parabolas cross 0.04 eV up, which is the classical barrier to capture without light. Any error in HSE06's gap passes into these energies. This capture is at the level (+2/+1), 0.73 eV above the valence-band top and 0.96 eV below the conduction-band bottom. That isn't among the levels above, since the state at a charge of +1 misses being stable by 0.05 eV where it comes nearest. In that state, with one unpaired electron and 44% of the atoms' spin on two Ge, it has 2 S at 2.49 to 2.57 Å and 3 Ge at 2.53 to 2.79 Å, and one Ge atom has moved 1.0 Å away from it.", "No run was made at a negative charge, since the search stops where PBEsol shows no level of the defect's own for more electrons, so such a state isn't ruled out. Not every starting structure settled in the search for a distortion that traps an electron at a charge of +4, so a lower state at a charge of +3 may have been missed.", "These further numbers aren't settled. At a charge of +3 the search for a trapped electron found one that is bound by 1.35 eV, but its level reached the gap's other edge, where this method can't follow it.", "At a charge of +3, where it isn't stable, the last carriers may be the band's own, which only so small a cell holds near the defect. The size correction reaches 1.7 eV, so the energy at a charge of +4 is less sure. Each charge's spin was chosen in PBEsol, at a k-point that splits degenerate levels, so a higher one may be the true one. Only the nearest neighbours are listed, so longer bonds may be left out."]}, "run_times": {"this_property": ["Our DFT code, r²SCAN single point, 2 runs (8 atoms): 4 s (60 k-points) and 7 s (240 k-points) on 4 vCPUs (AMD EPYC).", "Our DFT code, r²SCAN single point with band energies, 3 runs (8 atoms): from 4 s (60 k-points, bands at 14 k-points) to 10 s (60 k-points, bands at 100 k-points) on 4 vCPUs (AMD EPYC), summing to 21 s.", "Our DFT code, HSE06 single point with band energies (8 atoms, 96 k-points, bands at 3 k-points): 56 s on 16 vCPUs (AMD EPYC).", "Our DFT code, r²SCAN DFPT Γ-point phonons, permittivity and Born charges with their ground state (8 atoms, 120 k-points, 576-point k-mesh for the density and further k-points of its own for the field's response): 55 s on 16 vCPUs (AMD EPYC).", "pydefect, finite-size charge corrections, 28 runs: 2 to 3 s each on 4 vCPUs (AMD EPYC), summing to 61 s.", "Its runs, timed or not, include those on the perfect crystal, and any on an element, but not those behind its hull of competing phases."]}}